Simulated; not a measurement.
{"formula": "CuBr", "space_group": "F-43m", "property": "the optical frequencies, with the atoms that move in each", "method": {"name": "lattice dynamics at Γ, starting from the crystal as relaxed in HSEsol", "program": "our DFT code", "run_in": "HSEsol", "as_run": ["Our DFT code calculated the vibrations at Γ by perturbation theory in HSEsol, for the relaxed crystal."], "in_general": "The harmonic frequencies at the zone centre of the primitive cell are calculated in the ground state's own method and magnetic order, for a metal or an insulator. They leave out the longitudinal shift, anharmonicity and the rest of the zone, so they can't show that a crystal is stable. Against 15 or more crystals' measurements, r²SCAN's and HSE06's highest frequency was typically 2 or 3% off, more if soft. Our DFT code gives the force constants, or VASP the forces on displaced atoms, from which our own scripts take them. The scripts impose the crystal's symmetry and the acoustic sum rule, and find the modes."}, "notes": ["Our DFT code calculated the vibrations at Γ by perturbation theory in HSEsol, for the relaxed crystal."], "structure": {"cell": {"a": 5.629}, "sites": [["Cu", "4a", 0, 0, 0], ["Br", "4c", 0.25, 0.25, 0.25]], "relaxed_in": "HSEsol", "starting_structure": "a measured one from the Crystallography Open Database"}, "values": {"lowest_optical_vibration_at_Γ_in_cm⁻¹": 143, "highest_vibration_at_Γ_without_the_longitudinal_shift_in_cm⁻¹": 143}, "notes_on_the_results": {"notes": ["Optical vibrations at Γ in cm⁻¹: 143 (×3). Its kinetic energy is 56% Cu and 44% Br. In a polar crystal these are the transverse frequencies.", "Each element's frequency in cm⁻¹, if one of its atoms moved in every primitive cell, all in step, with the other atoms held, as a root mean square over sites and directions: Cu 107 and Br 95. That leaves out the forces between an atom and its own copies, the nearest 4.0 Å away, so an atom that moved alone could be far faster. The root mean square of all the frequencies at Γ, with the three acoustic ones as zero, is 101 cm⁻¹."]}, "run_times": {"this_calculation": ["Our DFT code, HSEsol DFPT Γ-point phonons with their ground state (2 atoms, 8×8×8 k-mesh): 56 s on 16 vCPUs (Intel Xeon)."]}}